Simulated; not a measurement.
{"formula": "V12Ga3Al", "space_group": "Pmmm", "property": "a calculation that gave no result", "of": {"calculation": "magnetocrystalline anisotropy", "settings": {"functional": "r2SCAN", "self-consistent": false}}, "method": {"name": "magnetocrystalline anisotropy, for the crystal as relaxed in r²SCAN", "program": "dft"}, "notes": ["The remaining notes are on the crystal's structure and ground state.", "r²SCAN can give a metal moments that are too large, or that the real one lacks, and can choose the wrong order."], "caution": "The crystal's structure or ground state is in some doubt; see the notes after the results.", "structure": {"cell": {"a": 4.776, "b": 4.807, "c": 9.66}, "sites": [["V", "2m", 0, 0.2495, 0], ["V", "2n", 0, 0.2503, 0.5], ["V", "2s", 0.5, 0, 0.1252], ["V", "2s", 0.5, 0, 0.3733], ["V", "4x", 0.2534, 0.5, 0.25], ["Ga", "1f", 0.5, 0.5, 0], ["Ga", "2q", 0, 0, 0.25], ["Al", "1h", 0.5, 0.5, 0.5]], "relaxed_in": "r²SCAN", "starting_structure": "a calculated one from the Alexandria database"}, "ground_state": {"method": "r²SCAN", "program": "dft", "energy_above_hull_meV_per_atom": 49, "magnetic_order": "antiferromagnetic"}, "notes_on_the_results": {"notes": ["The anisotropy is not settled, since the spins' response to spin–orbit coupling comes out unstable. An unstable response may be the method's fault, or the calculated collinear order may be no minimum.", "The remaining notes are on the crystal's structure and ground state.", "In its magnetic order, a distortion shifts atoms by up to 0.09 Å, which is averaged out in the structure that is given."]}, "run_times": {"this_calculation": ["r²SCAN single point with force-theorem magnetic anisotropy, stopped by an error, 3 runs (16 atoms, 160 k-points, spin-polarised): 1.9 to 5.8 min each on 16 vCPUs, summing to 11 min."]}}